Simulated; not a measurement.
{"material": "Pmmn Cu₃Sn(100) on Fd-3m SrPd₂(111)", "family": "joints between two conductors", "design": {"substrate": "SrPd2", "film": "Cu3Sn", "fit": 1}, "method": "One abrupt interface between two stoichiometric slabs in vacuum, at 0 K, with the film strained to the substrate. Indices are on the axes of each space group's standard setting. Each crystal was relaxed beforehand in r²SCAN+rVV10 in VASP. The learned potential PET-MAD ranked its faces and endings, and with D3 chose the arrangement, and but for magnetic metals and some other magnets set the film's thinning and inner displacements and each slab's far face, which DFT holds as they are. r²SCAN+rVV10 in our DFT code (PAW, 480 eV, dipole correction) relaxed up to 6 Å on each side of the interface, and the same atoms of each slab alone, for up to three pairs of endings. The values are those of the pair with the highest work of separation less the cost of its two cuts, which is the potential's less what the bare slabs gain in DFT.", "check_against_measurements": {"summary": "The works were compared with published values for 30 pairs. The 6 pairs of solid elements, whose values rest on estimated surface energies, were 0.27 J/m² off (root mean square), but the 24 of a metal on a carbide, nitride or boride, mostly measured as liquid drops and then raised by 28% (the median by which the solid metals' calculated surface energies exceed their liquids' measured surface tensions), were 1.3 J/m² too high on average, and their differences hardly beat predicting none (1.15 against 1.26 J/m²). The work functions of 41 faces, nearly all of elements, were 0.31 eV off, and 0.11 eV too low on average. Works between other compounds, and the distance, are unchecked. About a fifth of the library was added after this comparison: most of its magnets, ordered alloys and semimetals, every crystal of over 24 atoms, and those with Pr, Nd or a noble gas.", "properties": {"work of separation": {"bar": "missed, with an error in a change of 1.18 J/m², against a bar of 0.45 and 1.44 for predicting no change", "least_change_taken_as_resolved": "1.45 J/m²"}, "contact potential": {"bar": "missed, with an error in a change of 0.41 eV, against a bar of 0.30 and 0.82 for predicting no change", "least_change_taken_as_resolved": "0.45 eV"}}}, "warnings": ["Nothing tests how far the two crystals would react in time, or whether this interface could be grown. Other faces, endings or oxygen contents can give very different values."], "substrate": {"formula": "SrPd2", "space_group": "Fd-3m", "lattice_lengths_A": [7.834, 7.834, 7.834], "face": "(111)", "cells_in_the_ending": 1, "outer_planes_before_relaxing": "Pd, Sr at 0.6 Å, Pd₃ at 2.3 Å", "on_the_relaxed_bare_face": "each element's outermost atom lies at a depth of 0.0 Å for Pd and 0.2 Å for Sr", "bare_work_function_eV": 2.89}, "film": {"formula": "Cu3Sn", "space_group": "Pmmn", "lattice_lengths_A": [4.282, 5.459, 4.757], "face": "(100)", "cells_in_the_ending": 1, "outer_planes_before_relaxing": "Cu₃Sn, Cu₃Sn at 2.1 Å", "on_the_relaxed_bare_face": "each element's outermost atom lies at a depth of 0.0 Å for Sn and 0.3 Å for Cu", "note": "The lattice lengths are the unstrained crystal's, and the bare levels the strained film's.", "bare_work_function_eV": 4.75}, "fit": "2 cells of Cu₃Sn(100) on 2 of SrPd₂(111), with [010] along [10-1], in 53.1 Å² and 84 atoms; the film is strained by +1.5% and +0.9% in the plane and −0.9% along its normal", "values": {"work_of_separation_J_per_m2": 2.06, "shortest_distance_across_A": 2.63, "contact_potential_eV": 1.86}, "standard_errors": {}, "definitions": {"work_of_separation_J_per_m2": "The energy to part the interface into two relaxed slabs, with the film still strained.", "shortest_distance_across_A": "The shortest distance between an atom of the substrate and one of the film.", "contact_potential_eV": "The film's work function less the substrate's, on the bare faces that join."}, "search": ["the learned potential PET-MAD, with D3's dispersion, relaxed 32 placings of 2 pairs of endings, and has a work of separation of 2.17 J/m² for this one", "SrPd₂ ends, before relaxing and in one cell of its face, in Pd, Sr at 0.6 Å, Pd₃ at 2.3 Å", "Cu₃Sn ends, before relaxing and in one cell of its face, in Cu₃Sn, Cu₃Sn at 2.1 Å"], "other_endings": ["in the same DFT with SrPd₂ ending in Sr, Pd₃ at 1.7 Å, which ranks 0.86 J/m² behind: contact potential +2.66 eV and work of separation 1.20 J/m², with a bare work function of 2.09 eV for SrPd₂ and Sn–Pd nearest across (its joined cell's furthest atom, of Sn, moved 1.16 Å)"], "bonding": "shortest distance across 2.63 Å (Sn–Pd, the film's atom first); contacts within 1.17 times their covalent radii and 0.7 Å of both atoms' shortest: Sn–Pd 1.9 per nm² at 2.63 Å, Cu–Pd 9.4 per nm² at 2.63–2.69 Å, Cu–Sr 9.4 per nm² at 3.06–3.12 Å, Sn–Sr 3.8 per nm² at 3.21–3.70 Å", "structure": {"cell_A": [[5.539, 0.0, 0.0], [0.0, 9.594, 0.0], [0.0, 0.0, 40.32]], "symbols": "Sr Pd Pd Pd Sr Pd Sr Pd Pd Pd Sr Pd Sr Pd Pd Pd Sr Pd Sr Pd Pd Pd Sr Pd Sr Pd Pd Pd Sr Pd Sr Pd Pd Pd Sr Pd Cu Cu Cu Sn Cu Cu Cu Sn Cu Cu Cu Sn Cu Cu Cu Sn Cu Cu Cu Sn Cu Cu Cu Sn Cu Cu Cu Sn Cu Cu Cu Sn Cu Cu Cu Sn Cu Cu Cu Sn Cu Cu Cu Sn Cu Cu Cu Sn", "substrate_atoms": 36, "positions_from_the_learned_potential_A": [[0.0, 3.2, 7.33], [4.16, 0.8, 8.94], [1.37, 0.79, 8.94], [2.77, 3.21, 8.94], [5.54, 3.2, 10.67], [2.77, 1.6, 11.18], [5.54, 9.59, 11.75], [1.38, 2.4, 13.44], [4.15, 2.4, 13.44], [2.77, 0.0, 13.44], [0.01, 9.58, 15.16], [0.01, 3.19, 15.67], [2.78, 1.6, 16.23], [4.15, 3.98, 17.89], [1.39, 3.98, 17.89], [0.0, 1.58, 17.9], [2.76, 1.53, 19.57], [0.01, 9.55, 20.16], [2.77, 8.0, 7.33], [1.4, 5.59, 8.94], [4.14, 5.59, 8.94], [5.54, 8.01, 8.94], [2.77, 8.0, 10.67], [0.0, 6.4, 11.18], [2.77, 4.8, 11.75], [4.15, 7.2, 13.44], [1.38, 7.2, 13.44], [0.0, 4.8, 13.44], [2.77, 4.81, 15.15], [2.77, 8.0, 15.68], [5.54, 6.38, 16.28], [1.38, 8.77, 17.92], [4.16, 8.77, 17.92], [2.77, 6.4, 17.91], [5.54, 6.35, 19.68], [2.77, 4.87, 20.12], [2.78, 0.29, 32.66], [4.25, 2.44, 32.67], [1.31, 2.44, 32.67], [0.01, 0.06, 32.99], [0.01, 3.21, 30.62], [4.23, 0.91, 30.64], [1.33, 0.91, 30.64], [2.78, 3.3, 30.64], [2.78, 0.27, 28.55], [4.2, 2.43, 28.53], [1.36, 2.43, 28.53], [0.01, 0.05, 28.49], [0.01, 3.11, 26.39], [4.1, 0.96, 26.44], [1.46, 0.96, 26.44], [2.78, 3.34, 26.45], [2.78, 0.16, 24.25], [4.18, 2.42, 24.33], [1.39, 2.42, 24.33], [0.01, 0.05, 24.42], [0.02, 3.04, 22.2], [4.23, 0.86, 22.25], [1.34, 0.85, 22.25], [2.79, 3.32, 22.24], [2.78, 5.08, 32.66], [4.25, 7.24, 32.67], [1.31, 7.24, 32.67], [0.01, 4.85, 32.99], [0.01, 8.01, 30.62], [4.23, 5.7, 30.64], [1.33, 5.7, 30.64], [2.78, 8.09, 30.64], [2.78, 5.07, 28.55], [4.2, 7.23, 28.53], [1.36, 7.23, 28.53], [0.01, 4.84, 28.49], [0.01, 7.87, 26.42], [4.13, 5.74, 26.41], [1.42, 5.74, 26.4], [2.78, 8.13, 26.44], [2.78, 5.02, 24.38], [4.11, 7.3, 24.29], [1.47, 7.3, 24.27], [0.01, 4.88, 24.27], [5.54, 8.04, 22.29], [4.05, 5.81, 22.29], [1.48, 5.8, 22.29], [2.77, 8.14, 21.65]], "relaxed_positions_A": [[0.0, 3.2, 7.33], [4.16, 0.8, 8.94], [1.37, 0.79, 8.94], [2.77, 3.21, 8.94], [5.54, 3.2, 10.67], [2.77, 1.6, 11.18], [5.54, 9.59, 11.75], [1.38, 2.4, 13.44], [4.15, 2.4, 13.44], [2.77, 0.0, 13.44], [0.0, 9.59, 15.17], [0.0, 3.19, 15.66], [2.77, 1.6, 16.25], [4.16, 3.98, 17.91], [1.38, 3.98, 17.91], [0.0, 1.6, 17.91], [2.77, 1.52, 19.59], [0.0, 9.57, 20.16], [2.77, 8.0, 7.33], [1.4, 5.59, 8.94], [4.14, 5.59, 8.94], [5.54, 8.01, 8.94], [2.77, 8.0, 10.67], [0.0, 6.4, 11.18], [2.77, 4.8, 11.75], [4.15, 7.2, 13.44], [1.38, 7.2, 13.44], [0.0, 4.8, 13.44], [2.77, 4.8, 15.17], [2.77, 7.99, 15.66], [5.54, 6.38, 16.28], [1.39, 8.77, 17.91], [4.15, 8.77, 17.91], [2.77, 6.41, 17.91], [5.54, 6.38, 19.68], [2.77, 4.87, 20.14], [2.78, 0.3, 32.74], [4.24, 2.46, 32.76], [1.31, 2.45, 32.76], [0.01, 0.07, 33.08], [0.01, 3.22, 30.7], [4.23, 0.92, 30.72], [1.33, 0.92, 30.72], [2.78, 3.31, 30.73], [2.78, 0.29, 28.64], [4.19, 2.44, 28.62], [1.36, 2.44, 28.62], [0.01, 0.06, 28.57], [0.01, 3.12, 26.47], [4.09, 0.97, 26.49], [1.46, 0.97, 26.49], [2.78, 3.36, 26.52], [2.78, 0.18, 24.29], [4.17, 2.43, 24.38], [1.39, 2.43, 24.38], [0.01, 0.04, 24.44], [0.01, 3.04, 22.24], [4.24, 0.86, 22.27], [1.32, 0.86, 22.27], [2.78, 3.31, 22.25], [2.78, 5.1, 32.74], [4.24, 7.25, 32.76], [1.31, 7.25, 32.76], [0.01, 4.87, 33.08], [0.01, 8.02, 30.7], [4.23, 5.72, 30.72], [1.33, 5.72, 30.72], [2.78, 8.11, 30.73], [2.78, 5.08, 28.64], [4.19, 7.24, 28.62], [1.36, 7.24, 28.62], [0.01, 4.86, 28.57], [0.01, 7.87, 26.47], [4.13, 5.76, 26.47], [1.43, 5.76, 26.47], [2.78, 8.15, 26.52], [2.78, 5.03, 24.4], [4.1, 7.29, 24.33], [1.46, 7.29, 24.33], [0.01, 4.87, 24.31], [5.55, 8.02, 22.29], [4.07, 5.8, 22.3], [1.48, 5.8, 22.3], [2.78, 8.16, 21.83]], "largest_force_eV_per_A": 0.019}, "run_times": ["structure search with the learned potential PET-MAD and D3 (84 atoms): 193 s on 16 vCPUs (AMD EPYC).", "r²SCAN+rVV10 relaxation of a slab in our DFT code, 3 runs (48 to 84 atoms): 66 to 415 s each on 16 vCPUs (AMD EPYC).", "r²SCAN+rVV10 single point of a slab in our DFT code, 3 runs (48 to 84 atoms): 62 to 362 s each on 16 vCPUs (AMD EPYC, Intel Xeon).", "r²SCAN+rVV10 relaxation of a slab in our DFT code, 2 runs (36 atoms): 101 to 129 s each on 16 vCPUs (AMD EPYC).", "r²SCAN+rVV10 single point of a slab in our DFT code, 2 runs (36 atoms): 117 to 163 s each on 16 vCPUs (AMD EPYC, Intel Xeon)."]}